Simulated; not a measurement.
{"material": "amorphous Hf₅₇La₂₃Sr₁₁Si₉ oxide", "nominal_atomic_percent": {"Hf": 20.54, "La": 8.29, "O": 63.96, "Si": 3.24, "Sr": 3.96}, "how_its_cells_were_made": "The learned potential PET-MAD-S 1.6 cooled 6 melts of about 98 atoms (starting temperature 4300 to 4500 K) at 94 to 99 K/ps, with its pressure corrected to DFT's, to 45% of their starting temperature, and then to 300 K in a few ps. VASP, in r²SCAN+rVV10 without spin, then relaxed each glass's atoms and volume at 0 K. Springs kept the hot anions from pairing. So fast a quench leaves more disorder than a real glass has, and the composition may really crystallise or unmix.", "cell": "Number 4 of 6. One cell's values scatter about the glass's.", "atoms_in_the_cell": {"Hf": 20, "La": 8, "O": 64, "Si": 4, "Sr": 4}, "structure": {"method": "A learned potential's quench, last relaxed in r²SCAN+rVV10 by our DFT code.", "cubic_cell_side_angstrom": 11.27, "positions_angstrom": {"Hf": [[5.08, 8.99, 8.02], [5.67, 6.41, 5.32], [6.34, 2.24, 10.44], [2.91, 0.73, 3.29], [10.75, 7.0, 4.95], [0.06, 11.21, 9.22], [0.41, 5.32, 7.49], [6.52, 0.65, 6.24], [8.9, 8.1, 2.58], [9.58, 8.39, 10.05], [2.27, 8.47, 9.18], [8.12, 10.93, 8.89], [0.69, 8.83, 0.76], [5.04, 9.85, 4.34], [9.05, 11.15, 0.79], [0.43, 5.26, 2.49], [11.25, 1.83, 3.18], [1.09, 5.75, 10.58], [6.07, 1.58, 2.5], [2.4, 7.69, 5.66]], "La": [[6.38, 5.07, 1.66], [3.32, 6.91, 2.38], [10.37, 10.94, 5.85], [8.71, 3.76, 4.82], [3.15, 3.98, 4.75], [7.28, 5.41, 8.59], [3.72, 5.25, 8.29], [3.02, 3.16, 0.73]], "O": [[4.25, 5.42, 0.76], [5.43, 2.85, 0.86], [7.17, 3.12, 3.09], [2.81, 6.99, 10.84], [10.86, 9.2, 2.5], [7.45, 5.67, 5.82], [1.9, 4.18, 6.96], [5.46, 3.36, 8.77], [10.25, 5.3, 6.01], [7.17, 0.93, 0.69], [4.25, 2.23, 3.16], [10.75, 3.74, 3.39], [5.06, 7.74, 0.93], [1.01, 6.86, 1.28], [1.33, 6.4, 4.16], [0.66, 11.2, 3.83], [0.6, 7.19, 6.64], [4.16, 0.72, 11.07], [1.18, 9.88, 8.29], [8.21, 11.05, 6.79], [8.19, 9.96, 2.11], [7.49, 6.84, 2.36], [3.73, 8.29, 4.27], [8.17, 9.82, 10.65], [6.6, 0.92, 8.92], [1.89, 2.01, 4.54], [2.33, 4.55, 2.61], [2.3, 9.82, 10.89], [4.82, 10.91, 2.57], [9.84, 9.77, 8.5], [0.81, 8.9, 4.83], [4.76, 1.76, 6.68], [9.73, 7.84, 0.69], [0.35, 4.39, 0.68], [10.91, 4.93, 9.29], [10.77, 10.25, 11.16], [5.43, 10.25, 6.37], [5.72, 7.15, 7.35], [3.18, 8.46, 7.31], [8.72, 7.06, 8.89], [6.48, 0.49, 4.32], [5.12, 4.36, 6.44], [3.57, 6.15, 5.9], [10.05, 1.4, 1.62], [7.16, 2.66, 6.68], [3.76, 10.54, 8.88], [1.8, 0.91, 9.8], [9.87, 1.55, 4.67], [2.44, 4.34, 10.12], [0.38, 7.9, 10.15], [9.39, 8.46, 4.72], [10.1, 6.37, 3.16], [11.23, 0.91, 7.51], [5.0, 5.52, 3.62], [1.66, 1.52, 1.89], [4.43, 8.19, 9.74], [2.04, 9.45, 2.34], [9.46, 0.86, 9.97], [7.68, 3.67, 10.41], [5.57, 5.98, 10.01], [6.3, 8.25, 4.75], [1.78, 6.45, 8.62], [3.34, 10.84, 4.87], [6.9, 9.38, 8.55]], "Si": [[0.85, 9.66, 3.41], [3.05, 11.2, 10.22], [4.5, 6.85, 10.95], [5.63, 3.03, 7.17]], "Sr": [[7.97, 8.27, 6.64], [5.77, 9.93, 0.39], [2.56, 0.61, 6.97], [10.01, 3.09, 10.79]]}}, "density": {"method": "The volume that VASP's r²SCAN+rVV10 gave after the learned potential's quench.", "known_error": "It was 4% from the measured density (root mean square) in 45 oxide glasses and dense films.", "g_per_cm3": 7.15}, "thermal_conductivity": {"method": "Calculated by the harmonic theory of Allen and Feldman, in r²SCAN+rVV10 without spin, by our plane-wave PAW DFT code. That relaxed the cell's atoms again at its volume, to 0.003 eV/Å, and found its force constants by perturbation theory, at 500 eV and Γ. They were interpolated to 4×4×4 wavevectors, with the long-ranged forces of the Born charges. A mode's diffusivity sums its couplings to the others by the heat flux, and we gave that sum's delta function a Gaussian's standard deviation of 1 meV, which is four spacings of the lower half of the modes. The modes have Bose–Einstein statistics, and the structure is frozen at every temperature. Anharmonicity, the long free paths of sound waves, any electrons' heat and a film's interfaces are left out.", "known_error": "It usually reads low, and it failed its check on films. For about 55 bulk oxide glasses at room temperature, it gave a median 0.8 of the measured value, and 0.65 to 1.1 for eight in ten. About a quarter of those were measured as diffusivities, which we multiplied by our own heat capacities. For 19 oxide and nitride films the median was 0.8 too, but that range was 0.5 to 1.6, and it predicted the changes between one laboratory's films no better than assuming none. In–Zn and In–Ga–Zn oxides read 0.45 to 0.75, and no oxide of Hf or Zr could be checked. Other temperatures are nearly unchecked, and the cold values can be much lower still, as Si₃N₄'s was at 100 K.", "at_300_k_w_per_m_k": 0.681, "along_x_y_and_z_at_300_k_w_per_m_k": [0.671, 0.68, 0.692], "by_temperature_w_per_m_k": {"100 K": 0.38, "150 K": 0.495, "200 K": 0.579, "250 K": 0.639, "300 K": 0.681, "400 K": 0.734, "500 K": 0.763, "600 K": 0.781}}, "dielectric_response": {"method": "Perturbation theory in r²SCAN+rVV10 by our DFT code, on a shifted 2×2×2 mesh, with the ions' part from the harmonic modes at Γ. One soft mode can dominate that part in a cell.", "known_error": "These weren't themselves checked against measurements. In 356 oxide cells both constants were a median 2% above those of a method in VASP, whose static constant erred by about 25% against measured oxides. That one was 1.6 to 1.8 times too high for five of nine films with much La or Zr, and only 0.4 to 0.6 of the four highest measured constants, those of Nb₂O₅, SrTa₂O₆, LaLuO₃ and a bismuth borate.", "electronic_dielectric_constant": 3.8, "static_dielectric_constant": 22.7, "mean_born_charges_e": {"Hf": 4.69, "La": 4.17, "O": -2.35, "Si": 3.25, "Sr": 2.59}}, "run_times": ["r²SCAN+rVV10 relaxation, perturbation theory with a field and Allen–Feldman sums in our DFT code (100 atoms): 705 s on 16 vCPUs (AMD EPYC)."]}